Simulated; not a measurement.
{"formula": "Ba6OSe3S2", "space_group": "C2/m", "property": "Seebeck coefficient against doping and temperature", "of": {"carriers": "electrons"}, "method": {"name": "Boltzmann equation at a constant relaxation time, on HSE06's bands with spin–orbit coupling, as our own script fitted them to its levels and r²SCAN's", "program": "The DFT code and BoltzTraP2 26.3.1", "known_error": "In our only tests with gaps over 1 eV in r²SCAN, on three oxides and TiCoSb, whose gaps reach 2.2 eV, it fell short of all 14 measured coefficients, typically by a third. Our checks add no k-points between the lines that a note describes, so a value can occasionally be off by several times what they show, above all where many bands cross near an edge, as in a supercell."}, "notes": ["Each mass is that of one parabolic band with as many electrons and the same conductivity or Seebeck coefficient.", "The values without an axis are for grains of all orientations side by side. In so low a symmetry the axes are the conductivity's principal ones, which are found anew at each doping and temperature.", "While one sign of carrier conducts, the coefficient depends on how the relaxation time changes with energy, and not on its length. The second set of values has scattering in proportion to the density of states, which in doped crystals missed measurements by more, nearly always falling short, and sometimes had the wrong sign.", "The highest power factor is sought among the dopings of 10¹⁷ to 10²¹ per cm³ that give the coefficient the carriers' own sign, and leave the Fermi level within 0.5 eV of the gap.", "Doping only moves the Fermi level in the static crystal's bands, which is crude at 10²¹ per cm³. Phonon drag and polarons are left out, and whether the crystal can be so doped or so heated isn't calculated.", "The remaining notes are on the crystal's structure and ground state.", "The gap in r²SCAN+rVV10 is typically 20 to 30% too narrow, by our tests."], "structure": {"cell": {"a": 19.565, "b": 4.5, "c": 9.032, "beta": 103.54}, "sites": [["Ba", "4i", 0.1526, 0, 0.0807], ["Ba", "4i", 0.1689, 0, 0.5812], ["Ba", "4i", 0.4999, 0, 0.7749], ["O", "2a", 0, 0, 0], ["Se", "2c", 0, 0, 0.5], ["Se", "4i", 0.3305, 0, 0.1628], ["S", "4i", 0.3362, 0, 0.6701]], "relaxed_in": "r²SCAN+rVV10", "starting_structure": "a calculated one from the Alexandria database"}, "values": {"net_doping_per_cm3": [1e+18, 1e+19, 1e+20, 1e+21], "seebeck_coefficient_microvolt_per_K": {"300 K": [-464, -276, -125, -29], "600 K": [-582, -385, -201, -61], "900 K": [-640, -442, -250, -89]}, "seebeck_coefficient_with_scattering_by_density_of_states_microvolt_per_K": {"300 K": [-367, -182, -74, -16], "600 K": [-494, -301, -140, -35], "900 K": [-566, -370, -190, -56]}, "seebeck_coefficient_by_axis_microvolt_per_K": {"best conducting": {"300 K": [-452, -264, -119, -32], "600 K": [-572, -376, -195, -63], "900 K": [-634, -437, -247, -91]}, "second": {"300 K": [-452, -264, -119, -33], "600 K": [-573, -377, -196, -63], "900 K": [-635, -437, -247, -89]}, "third": {"300 K": [null, null, -143, -22], "600 K": [null, null, -216, -57], "900 K": [-653, -455, -258, -88]}}, "conductivity_over_relaxation_time_1e18_per_ohm_m_s": {"300 K": [0.064, 0.64, 6.2, 56], "600 K": [0.062, 0.62, 6.1, 55], "900 K": [0.06, 0.6, 6.0, 54]}, "conductivity_over_relaxation_time_by_axis_1e18_per_ohm_m_s": {"best conducting": {"300 K": [0.079, 0.78, 7.0, 60], "600 K": [0.07, 0.7, 6.7, 59], "900 K": [0.066, 0.66, 6.4, 58]}, "second": {"300 K": [0.078, 0.76, 6.8, 59], "600 K": [0.069, 0.69, 6.6, 58], "900 K": [0.065, 0.65, 6.3, 57]}, "third": {"300 K": [null, null, 4.9, 49], "600 K": [null, null, 5.1, 49], "900 K": [0.05, 0.5, 5.1, 48]}}, "fermi_level_above_the_conduction_band_bottom_eV": {"300 K": [-0.06, 0.0, 0.1, 0.36], "600 K": [-0.2, -0.08, 0.06, 0.35], "900 K": [-0.36, -0.18, 0.02, 0.34]}, "conductivity_mass_in_electron_masses": {"300 K": [0.44, 0.44, 0.45, 0.5], "600 K": [0.45, 0.45, 0.46, 0.51], "900 K": [0.47, 0.47, 0.47, 0.52]}, "seebeck_mass_in_electron_masses": {"300 K": [0.79, 0.84, 1.0, 0.98], "600 K": [0.99, 1.0, 1.0, 1.0], "900 K": [1.0, 1.0, 1.1, 1.1]}, "highest_power_factor_over_relaxation_time_1e10_W_per_m_K2_s": {"300 K": null, "600 K": 28, "900 K": 49}, "doping_at_that_power_factor_per_cm3": {"300 K": null, "600 K": 3e+20, "900 K": 4e+20}, "seebeck_coefficient_at_that_power_factor_microvolt_per_K": {"300 K": null, "600 K": -132, "900 K": -143}, "gap_of_these_bands_eV": 2.65}, "ground_state": {"method": "r²SCAN+rVV10", "program": "dft", "energy_above_hull_meV_per_atom": 81, "magnetic_order": "none"}, "notes_on_the_results": {"notes": ["The bands are r²SCAN's, corrected by a fit to HSE06's own levels at 36 k-points. Near the edges the fit misses a point that is left out of it by about 5 meV, on average.", "The bands have a gap of 2.65 eV, against a gap of 2.16 eV in r²SCAN with spin–orbit coupling.", "Within 0.3 eV of their bottom, the conduction bands have minima at the zone-boundary point k = (1, 0, 0) (one valley) and at the zone-boundary point k = (0.5, 0.5, 0) (2 valleys, 0.05 eV higher). Here k is in the reciprocal axes of the conventional cell. Valleys with a barrier of under 15 meV between them count as one. Where two bands cross, the interpolation can make the crossing look like a valley.", "The sums count the calculated bands' states within 1.2 eV of the band edges, with BoltzTraP2's limit on the Fermi function's argument (fd._FD_XMAX) set to 60. For the second set, our script finds the mean squared velocity at each energy in bins of 0.005 meV, on up to eight randomly shifted k-meshes.", "BoltzTraP2 interpolated the bands from 747 k-points that symmetry leaves distinct, and misses further points near the edges by about 1 meV. The crystal's lattice planes lie up to 9.5 Å apart, so each k-point near a band edge was put on a line of 12 across the zone, at right angles to those planes. As a check, the sums were repeated with lines of half as many, and with a Fourier series that is smoother from one line to the next, each time with other random shifts. That changes the given tables of Seebeck coefficients and conductivities by 5% or less, with a coefficient's size taken as at least 86 μV/K and at most 500. Any that it changes by over 5%, or doesn't give, is null, as is an axis's coefficient wherever its conductivity is. So is any mass or power factor that rests on one, or itself changes by over 10%, or whose best doping isn't settled."]}, "run_times": {"this_property": ["r²SCAN single point, 2 runs (12 atoms): 11 s (24 k-points) and 27 s (108 k-points) on 4 vCPUs (AMD EPYC).", "r²SCAN single point with band energies, 2 runs (12 atoms, 24 k-points): 11 s (bands at 45 k-points) and 13 s (bands at 75 k-points) on 16 vCPUs (AMD EPYC).", "r²SCAN single point with band energies (12 atoms, 24 k-points, bands at 11 k-points): 15 s on 4 vCPUs (AMD EPYC).", "r²SCAN+SOC single point with band energies, 6 runs (12 atoms, 24 k-points): from 23 s (bands at 6 k-points) to 1.8 min (bands at 88 k-points) on 16 vCPUs (Intel Xeon), summing to 6.7 min.", "Gaussian-process model of a hybrid's correction to the bands, 3 runs: 2 s each on 4 vCPUs (AMD EPYC), summing to 6 s.", "HSE06+SOC single point with band energies, 2 runs (12 atoms, 10 k-points, light settings): 96 s (bands at 18 k-points) and 3.1 min (bands at 12 k-points) on 16 vCPUs.", "r²SCAN+SOC single point with band energies, 4 runs (12 atoms, 24 k-points): from 57 s (bands at 102 k-points) to 2.3 min (bands at 101 k-points) on 16 vCPUs (Intel Xeon), summing to 6.0 min.", "BoltzTraP2, band interpolation and Boltzmann transport, 3 runs (12 atoms, 14 bands): from 18 s (534 irreducible k-points) to 19 s (747 irreducible k-points) on 4 vCPUs (Intel Xeon), summing to 56 s.", "BoltzTraP2, band interpolation and search for valleys (12 atoms, 14 bands, 348 irreducible k-points): 4 s on 4 vCPUs (Intel Xeon).", "Together these used 4.9 vCPU-hours."]}}